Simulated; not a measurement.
{"formula": "Cr3Al", "space_group": "Pm-3n", "property": "surface energy and work function", "of": {"face": "(1 1 0)", "termination": "half a plane of Al, with 2 Cr at 0.90 Å beneath it as cut"}, "method": {"name": "r²SCAN on a slab", "program": "dft", "known_error": "In our r²SCAN tests on four faces of Fe and Ni, work functions were 0.25 to 1.0 eV too low, and Fe's mean surface energy matched measurement; other magnets' are untested."}, "notes": ["The slab was started in the crystal's magnetic order, and no other was tried at the face.", "The surface stress is rough: in our test on one face of a metal, it went from 0.8 to 1.9 N/m with the mesh and the thickness.", "The moments are sizes, for each element's outermost atoms, however deep those lie. Each is within a sphere whose radius is about 0.4 of its atom's shortest bond, so a change in that bond at the face changes the value by that alone.", "The cut leaves half of one plane on each side, and a face that ends in a whole plane can have very different values.", "The cut breaks 35.5 Cr–Al (2.67 to 2.79 Å) and 29.6 Cr–Cr (2.45 to 3.13 Å) bonds per nm², for the two new faces together.", "The slab is bare and stoichiometric. A learned potential (PET-OMat) chose its cut and starting positions, from which r²SCAN relaxed it. A reconstruction may have been missed, and no other thickness was tried.", "The remaining notes are on the crystal's structure and ground state.", "r²SCAN puts the magnetic metals Cr, Fe and Co too low in energy beside many of their compounds, so one that has been made can seem unstable, most of all where that element is among its competing phases.", "r²SCAN can give a metal moments that are too large, or that the real one lacks, and can choose the wrong order.", "r²SCAN's large moments on Cr made several metals' volumes over 5% too large in our tests."], "caution": "The crystal's structure or ground state is in some doubt; see the notes after the results.", "structure": {"cell": {"a": 4.88}, "sites": [["Cr", "6c", 0.25, 0, 0.5], ["Al", "2a", 0, 0, 0]], "relaxed_in": "r²SCAN", "starting_structure": "a calculated one from the Alexandria database", "slab": {"atoms": 24, "thickness_A": 10.3, "surface_cell": {"a": 4.88, "b": 6.92, "gamma": 90.5}}}, "values": {"surface_energy_J_per_m2": 2.0, "work_function_eV": 4.27, "tensile_surface_stress_averaged_over_directions_N_per_m": 0.9, "outer_atoms_move_out_from_slab_middle_A": {"Al": -0.06}, "moment_within_spheres_of_topmost_atoms_μB": {"Cr": 3.45}, "their_moment_within_spheres_in_the_crystal_μB": {"Cr": 2.94}}, "ground_state": {"method": "r²SCAN", "program": "dft", "energy_above_hull_meV_per_atom": 141, "magnetic_order": "antiferromagnetic"}, "notes_on_the_results": {"notes": ["Another cut of this face gives 2.01 J/m², as the mean of its two sides.", "Another cut of this face gives 2.0 J/m², as the mean of its two sides.", "The remaining notes are on the crystal's structure and ground state.", "In its magnetic order, a distortion strains the crystal by up to 0.6% and shifts atoms by up to 0.09 Å, which is averaged out in the structure that is given."]}, "run_times": {"this_property": ["The learned potential PET-OMat, first guess at the structure, which DFT may not use (8 atoms): 9 s on 4 vCPUs (AMD EPYC).", "The learned potential PET-OMat, screening and relaxations of candidate slabs, 3 runs (at most 96 atoms): from 65 s (1 face) to 2.8 min (8 faces) on 16 vCPUs, summing to 5.1 min.", "r²SCAN relaxation in a fixed cell, 6 runs (spin-polarised, cell with vacuum): from 56 s (24 atoms, 48 k-points, 7 steps) to 7.3 min (64 atoms, 18 k-points, 7 steps) on 16 vCPUs, summing to 24 min.", "r²SCAN single point, 8 runs (spin-polarised): from 60 s (16 atoms, 960 k-points) to 12 min (64 atoms, 40 k-points, cell with vacuum) on 16 vCPUs, summing to 36 min.", "r²SCAN single point, 3 runs (spin-polarised): from 7 s (16 atoms, 896 k-points) to 9 s (48 atoms, 48 k-points, cell with vacuum) on one H100 GPU, summing to 24 s.", "Together these used 17 vCPU-hours and 24 s of an H100.", "These runs were for 6 cuts of its faces together."]}}